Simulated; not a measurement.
{"formula": "Sc2SnTe", "space_group": "I4_1/amd", "property": "relaxed structure and formation energy", "method": {"name": "r²SCAN+rVV10", "program": "dft"}, "notes": ["A learned potential took the relaxation's first steps, and DFT finished it. No distortion of lower symmetry was looked for, except any that an order of spins or orbitals brings, so the crystal may be unstable against one.", "The values with spin–orbit coupling rest on a further run, with no atom moved. All the others leave it out.", "The hull is built from a list of measured and predicted phases of these elements, in the same method. Most of those were relaxed by a learned potential and then loosely by DFT, which in a few left the potential's cell as it was.", "In our tests the cohesive energies of 22 transition metals missed by 0.4 eV per atom on average, and a compound carries its elements' errors in proportion.", "The states at the Fermi level are averaged over about 0.1 eV.", "The formation energy is relative to hcp Sc (ferromagnetic in r²SCAN+rVV10, unlike the real metal; the moments lower that metal by about 40 meV per Sc atom), grey Sn and trigonal Te.", "Our list of phases has no other structure of this formula, so none was compared."], "values": {"formation_energy_eV_per_atom": -1.038, "energy_above_hull_meV_per_atom": 36, "cohesive_energy_eV_per_atom": 4.64, "band_gap_eV": 0.0, "states_at_fermi_level_per_eV_per_atom": 0.18, "unenhanced_sommerfeld_coefficient_mJ_per_K2_per_mol_of_atoms": 0.42, "density_g_per_cm3": 5.51, "volume_Å3_per_atom": 25.32, "magnetic_order": "none", "formation_energy_with_spin_orbit_eV_per_atom": -1.036, "band_gap_with_spin_orbit_eV": 0.0, "states_at_fermi_level_with_spin_orbit_per_eV_per_atom": 0.18, "dimensions_of_bonding": 3, "is_polar": false, "nearest_neighbours_Å": {"Sc–Sn": 2.89, "Sc–Te": 2.93}, "neighbours": {"Sc": "3 Sn (1 at 2.89 and 2 at 2.93 Å) and 3 Te (2 at 2.93 and 1 at 3.00 Å)", "Sn": "6 Sc (2 at 2.89 and 4 at 2.93 Å) [octahedron]", "Te": "6 Sc (4 at 2.93 and 2 at 3.00 Å) [TeSc₆ octahedron]"}, "lowest_mixture_of_other_formulas": [{"formula": "Sc6Sn5", "space_group": "Ibam", "share_of_atoms": 0.458, "formation_energy_eV_per_atom": -0.765, "structure_is_from": "the Materials Project"}, {"formula": "Sc5Te6", "space_group": "P-3m1", "share_of_atoms": 0.458, "formation_energy_eV_per_atom": -1.443, "structure_is_by_analogy": true}, {"formula": "ScSn", "space_group": "I4_1/amd", "share_of_atoms": 0.083, "formation_energy_eV_per_atom": -0.739, "structure_is_by_analogy": true}], "energy_above_that_mixture_meV_per_atom": 36}, "structure": {"origin_choice": 2, "cell": {"a": 5.866, "c": 11.772}, "sites": [["Sc", "8e", 0, 0.25, 0.1204], ["Sn", "4a", 0, 0.75, 0.125], ["Te", "4b", 0, 0.25, 0.375]], "relaxed_in": "r²SCAN+rVV10", "before_relaxation": {"source": "a calculated one from the Alexandria database", "space_group": "I4_1/amd", "origin_choice": 2, "cell": {"a": 5.889, "c": 11.797}, "sites": [["Sc", "8e", 0, 0.25, 0.1219], ["Sn", "4a", 0, 0.75, 0.125], ["Te", "4b", 0, 0.25, 0.375]]}}, "notes_on_the_results": {"notes": ["Through its 3 Te, Sc shares edges with 2 Sc, and corners with 11 Sc (Sc–Te–Sc 89 to 180°). That count leaves out Sn.", "No lower state came from starting with parallel spins.", "Its electrons could fill whole bands, but these overlap the next by at least 0.89 eV."], "on_the_method": {"known_error": "On compounds with a large volume per atom in our tests, it missed measured formation enthalpies by 0.06 eV per atom and volumes by 1.7% on average. Its competing phases and elements may have used any of our builds. Put on one zero, their energies agreed within 0.13 meV per atom in nine of ten, but about one magnetic run in fifty ended in another state."}}, "run_times": {"relaxation_and_ground_state": ["The learned potential PET-MAD, first guess at the structure, which DFT may not use (8 atoms): 13 s on 4 vCPUs (Intel Xeon).", "r²SCAN+rVV10 single point, 5 runs (8 atoms): from 8 s (144 k-points, light settings) to 14 s (432 k-points) on 4 vCPUs (AMD EPYC), summing to 58 s.", "r²SCAN+rVV10 relaxation (8 atoms, 200 k-points, 4 steps): 7 s on 16 vCPUs (AMD EPYC).", "r²SCAN+rVV10 single point with band energies (8 atoms, 245 k-points, bands at 105 k-points): 7 s on 16 vCPUs (AMD EPYC).", "r²SCAN+rVV10 single point with density of states (8 atoms, 5×5×5 k-mesh, 10×10×10 k-mesh for the density of states): 7 s on 16 vCPUs (AMD EPYC).", "r²SCAN+rVV10+SOC single point with density of states (8 atoms, 5×5×5 k-mesh, 10×10×10 k-mesh for the density of states): 16 s on 16 vCPUs (AMD EPYC).", "Together these used 15 vCPU-minutes."]}}